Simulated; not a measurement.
{"material": "amorphous Si₆₄Ba₃₆ oxynitride with 64% N", "family": "silicate glasses and oxynitrides", "design": {"base": "Si", "second": "Ba", "second_percent": 36, "third": null, "third_percent": 0, "fourth": null, "fourth_percent": 0, "nitrogen": 64}, "nominal_atomic_percent": {"Ba": 16.05, "N": 35.46, "O": 19.95, "Si": 28.54}, "method": "One cell of this glass, which learned potentials quenched from the melt and DFT then relaxed. One cell's values scatter about the glass's. Springs kept the hot anions from pairing. So fast a quench leaves more disorder than a real glass has, and the composition may really crystallise or unmix. VASP then calculated the cells in r²SCAN+rVV10 at one k-point, without spin. A cell counts as relaxed if no force is over 0.15 eV/Å. A learned potential proposes how the ions follow a strain or a field, and directions in which it slides are pinned. That can leave one cell's modulus a fifth too high. The moduli are Voigt's averages, an upper bound. Neighbours are counted within 1.32 times the cation's usual distance to its three nearest anions, and their means are over the cations. The mean bond length averages each kind of bond's median. The formation energy is from the elements' crystals and molecules, whose runs had their own cutoff and k-meshes, with no correction. The electrons' responses are plain r²SCAN's. The spectrum is of independent electrons on a finer mesh, with the empty bands raised by HSE06's shift. Tauc's line is fitted where α is 30,000 to 200,000 per cm, and no gap is given where it ends well below the cells' lowest transitions. The index is at 633 nm, from ε∞ in a finite field, with that spectrum's dispersion.", "check_against_measurements": {"summary": "Against measurements on dense films and bulk glasses of oxides and oxynitrides, this method's mean error, and its root-mean-square error in a change, were: density 1% low and 5% (45 cases); Young's modulus 18% low and 21% (29 cases); index 1% high and 3% (34 cases); dielectric constant κ 3% low and 37% (76 cases); Tauc gap 13% low and 23% (31 cases, and 1 with no value). Over amorphous materials of all sorts, they were 1% high and 2% for 50 bond lengths, and 1% high and 13% for 53 coordination numbers. No formation energy or thermal conductivity was compared.", "properties": {"density": {"bar": "met", "least_change_taken_as_resolved": "12%"}, "Young's modulus": {"bar": "missed, with an error in a change of 21% (23% among films), against a bar of 11% and 64% for predicting no change", "least_change_taken_as_resolved": "26%"}, "refractive index": {"bar": "missed, with an error in a change of 4.1% among films, against a bar of 3.5% and 19% for predicting no change", "least_change_taken_as_resolved": "7%"}, "dielectric constant κ": {"bar": "missed, with an error in a change of 37% (45% among films), against a bar of 15% and 90% for predicting no change", "least_change_taken_as_resolved": "45%"}, "Tauc gap": {"bar": "missed, with an error in a change of 23%, against a bar of 9% and 39% for predicting no change", "least_change_taken_as_resolved": "26%"}, "mean bond length": {"bar": "missed, with an error in a change of 2.7% among films, against a bar of 2% and 22% for predicting no change", "least_change_taken_as_resolved": "4%"}, "mean coordination number": {"bar": "missed, with an error in a change of 13% (15% among films), against a bar of 10% and 69% for predicting no change", "least_change_taken_as_resolved": "17%"}}}, "atoms_in_the_cell": {"Ba": 16, "N": 36, "O": 20, "Si": 29}, "density_g_per_cm3": 3.973, "youngs_modulus_gpa": 61.838, "mean_coordination": 4.844, "mean_bond_length_angstrom": 2.267, "formation_energy_ev_per_atom": -1.855, "bulk_modulus_gpa": 61.997, "shear_modulus_gpa": 23.182, "failures": [], "structure_from_the_learned_potential": {"cubic_cell_side_angstrom": 11.735, "positions_angstrom": {"Ba": [[6.776, 7.123, 0.244], [7.87, 11.193, 0.36], [1.678, 1.791, 1.673], [5.147, 2.411, 11.193], [10.828, 5.024, 11.087], [7.988, 7.632, 5.598], [10.641, 9.035, 1.1], [11.002, 5.488, 6.697], [2.356, 9.894, 9.81], [2.566, 6.145, 0.655], [7.535, 11.662, 8.003], [4.495, 9.406, 5.76], [2.804, 5.023, 5.239], [5.916, 4.468, 6.292], [11.216, 10.845, 4.318], [2.894, 0.931, 6.328]], "N": [[6.216, 3.837, 1.956], [8.893, 3.014, 2.545], [0.261, 0.077, 10.609], [11.454, 8.565, 6.506], [5.729, 10.401, 2.064], [4.374, 7.849, 1.707], [7.394, 10.481, 4.499], [1.168, 6.306, 3.225], [8.941, 9.019, 7.886], [1.307, 9.17, 3.255], [8.251, 5.409, 7.735], [7.313, 9.386, 10.187], [6.314, 6.693, 9.388], [4.868, 9.089, 8.614], [4.926, 5.724, 3.573], [6.031, 3.96, 9.006], [11.416, 2.572, 10.265], [9.546, 0.747, 10.041], [0.253, 1.227, 5.717], [4.371, 11.732, 4.304], [8.881, 3.566, 9.712], [7.695, 5.036, 4.155], [9.012, 7.127, 10.077], [3.963, 6.178, 8.649], [9.096, 0.204, 2.895], [0.732, 3.827, 4.39], [10.943, 11.076, 7.93], [2.196, 7.654, 5.477], [7.666, 2.709, 7.209], [6.766, 1.559, 3.641], [1.276, 1.255, 8.28], [3.283, 10.57, 1.638], [9.86, 3.267, 5.188], [6.169, 8.227, 3.845], [10.126, 9.699, 10.354], [10.256, 2.023, 7.627]], "O": [[10.346, 5.225, 3.409], [11.244, 1.781, 3.287], [8.692, 0.83, 5.595], [4.814, 9.347, 11.305], [1.585, 5.219, 7.539], [5.605, 11.46, 9.85], [4.425, 2.718, 4.818], [2.374, 1.878, 10.845], [1.484, 8.926, 0.507], [4.43, 1.342, 2.251], [5.678, 7.25, 6.748], [0.573, 11.133, 1.824], [10.465, 1.458, 0.937], [2.105, 10.065, 6.865], [4.744, 5.174, 11.138], [7.187, 1.695, 0.813], [1.8, 7.802, 8.165], [0.466, 4.318, 1.592], [1.467, 6.027, 10.084], [8.067, 9.024, 2.062]], "Si": [[5.051, 1.554, 3.898], [7.239, 2.512, 2.184], [9.912, 2.357, 9.278], [1.456, 8.581, 6.709], [9.126, 4.159, 3.816], [7.957, 6.431, 8.994], [8.816, 8.824, 9.642], [5.707, 9.831, 9.903], [10.666, 11.117, 9.67], [10.48, 9.479, 7.465], [5.079, 7.293, 3.095], [10.807, 1.215, 11.162], [5.209, 5.312, 9.604], [1.677, 9.933, 1.789], [1.531, 7.723, 3.955], [2.191, 6.223, 8.65], [1.129, 1.543, 9.899], [7.699, 3.84, 8.513], [9.847, 1.603, 2.446], [0.259, 4.887, 3.107], [11.626, 0.982, 7.353], [5.161, 7.458, 8.278], [4.546, 9.453, 1.182], [4.417, 11.413, 2.642], [11.463, 2.537, 4.762], [9.035, 2.279, 6.366], [6.932, 9.586, 3.129], [6.323, 4.875, 3.197], [7.936, 0.302, 4.145]]}}, "structure_relaxed_by_dft": {"cubic_cell_side_angstrom": 11.704, "positions_angstrom": {"Ba": [[6.73, 7.071, 0.271], [7.954, 11.144, 0.405], [1.678, 1.811, 1.68], [5.15, 2.37, 11.16], [10.808, 4.972, 11.062], [7.989, 7.552, 5.569], [10.653, 8.632, 1.028], [10.941, 5.435, 6.726], [2.349, 9.896, 9.745], [2.59, 6.084, 0.653], [7.549, 11.544, 7.971], [4.569, 9.458, 5.772], [2.78, 5.051, 5.238], [5.865, 4.483, 6.295], [11.141, 10.828, 4.243], [2.908, 0.994, 6.329]], "N": [[6.192, 3.843, 1.927], [8.868, 3.037, 2.518], [0.292, 0.081, 10.584], [11.461, 8.55, 6.43], [5.711, 10.355, 2.071], [4.324, 7.817, 1.728], [7.348, 10.462, 4.508], [1.148, 6.299, 3.213], [8.972, 8.903, 7.892], [1.154, 9.123, 3.139], [8.233, 5.393, 7.739], [7.321, 9.381, 10.173], [6.306, 6.685, 9.372], [4.888, 9.097, 8.589], [4.881, 5.691, 3.588], [5.993, 3.956, 8.98], [11.379, 2.565, 10.223], [9.528, 0.711, 10.029], [0.259, 1.215, 5.699], [4.351, 0.036, 4.288], [8.831, 3.53, 9.693], [7.644, 4.992, 4.181], [8.992, 7.086, 10.124], [3.945, 6.195, 8.652], [9.048, 0.232, 2.895], [0.729, 3.819, 4.378], [10.934, 11.013, 7.925], [2.27, 7.731, 5.381], [7.619, 2.699, 7.183], [6.74, 1.581, 3.634], [1.275, 1.257, 8.257], [3.255, 10.535, 1.656], [9.827, 3.249, 5.177], [6.15, 8.188, 3.849], [10.141, 9.641, 10.349], [10.211, 1.978, 7.613]], "O": [[10.303, 5.229, 3.414], [11.208, 1.781, 3.277], [8.662, 0.811, 5.592], [4.811, 9.302, 11.287], [1.569, 5.226, 7.525], [5.602, 11.452, 9.836], [4.401, 2.769, 4.765], [2.367, 1.931, 10.825], [1.462, 8.957, 0.431], [4.419, 1.351, 2.219], [5.676, 7.238, 6.733], [0.566, 11.191, 1.79], [10.432, 1.487, 0.925], [2.136, 10.087, 6.838], [4.752, 5.186, 11.137], [7.182, 1.67, 0.808], [1.822, 7.813, 8.097], [0.449, 4.313, 1.585], [1.445, 6.067, 10.066], [8.085, 8.977, 2.102]], "Si": [[5.029, 1.584, 3.865], [7.219, 2.518, 2.165], [9.864, 2.321, 9.258], [1.497, 8.6, 6.637], [9.089, 4.143, 3.82], [7.951, 6.42, 8.996], [8.819, 8.785, 9.653], [5.708, 9.818, 9.903], [10.664, 11.067, 9.668], [10.496, 9.414, 7.45], [5.037, 7.265, 3.115], [10.795, 1.204, 11.132], [5.184, 5.312, 9.588], [1.617, 9.953, 1.733], [1.505, 7.737, 3.904], [2.183, 6.245, 8.63], [1.134, 1.558, 9.872], [7.659, 3.819, 8.495], [9.813, 1.619, 2.431], [0.245, 4.88, 3.109], [11.6, 0.952, 7.334], [5.158, 7.456, 8.267], [4.511, 9.416, 1.196], [4.403, 11.391, 2.628], [11.434, 2.526, 4.754], [9.001, 2.263, 6.357], [6.915, 9.547, 3.135], [6.276, 4.843, 3.201], [7.892, 0.319, 4.141]]}}, "run_times": ["melt and quench on the learned potential PET-MAD-S 1.6 (with VASP's single points, to correct its pressure), 6 runs (101 to 103 atoms): 6,644 to 7,407 s each on 4 vCPUs (AMD EPYC).", "r²SCAN+rVV10 relaxation in VASP, 6 runs (101 to 103 atoms): 708 to 3,387 s each on 16 vCPUs (AMD EPYC).", "r²SCAN response to a field in VASP, 4 runs (101 to 103 atoms): 1,178 to 2,770 s each on 16 vCPUs (AMD EPYC, Intel Xeon).", "r²SCAN+rVV10 force constants in VASP, 4 runs (101 to 103 atoms): 769 to 994 s each on 16 vCPUs (AMD EPYC, Intel Xeon).", "r²SCAN+rVV10 elastic constants in VASP, 6 runs (101 to 103 atoms): 1,043 to 1,500 s each on 16 vCPUs (AMD EPYC, Intel Xeon).", "HSE06 levels in VASP, 4 runs (101 to 103 atoms): 147 to 248 s each on 16 vCPUs (AMD EPYC, Intel Xeon).", "r²SCAN optical spectrum in VASP, 4 runs (101 to 103 atoms): 458 to 1,165 s each on 16 vCPUs (AMD EPYC, Intel Xeon)."]}